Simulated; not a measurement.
{"material": "K(110) on YB₆(111) (calcium hexaboride structure)", "family": "metal films on borides", "design": {"metal": "K(110)", "substrate": "YB6(111)"}, "interface": "K(110) on YB₆(111) (calcium hexaboride structure)", "metal_structure": "bcc", "model": "A clean film on a clean face, at 0 K. It is strained to a common cell with at least six of its atoms to a layer, and never to a smaller one or a multiple of that, even where the two lattices match, so it usually meets the face at many different sites. The work of adhesion is the work to part them, or twice the metal's surface energy if that is less. The contact angle follows from it by the Young–Dupré equation.", "method": "r²SCAN+rVV10 with PAW at 450 eV, in the DFT code. The learned potential PET-MAD searched for the face's reconstruction and the film's placing, and DFT relaxed the lowest that it found, with the ceramic's lower half held and the film's outer layers rigid. There is no dipole correction. Each material's crystal and surface energy, and an insulator's band edges, were calculated once beforehand, and aren't among this design's timed runs.", "check_against_measurements": {"summary": "The work of adhesion was compared with published wetting, mostly read at second hand (Samsonov 1973, Passerone 2006 and 2007, and others). Nearly all is of liquid drops, whose works were divided by 0.78, the median ratio of the liquids' measured tensions to the calculated surface energies. On 18 pairs, changes were 1.21 J/m² off, against 1.36 for predicting none. All 18 were calculated to wet fully, though 13 were measured at over 90°, perhaps on oxidised faces. Each value is then twice the metal's surface energy, whatever the substrate. With one disputed pair, Cu on TiB₂, the method is no better than predicting no change. The height is unchecked. Those pairs are all on TiB₂, ZrB₂ and HfB₂, so the other borides are unchecked, as are films of Sb, Bi and compounds.", "properties": {"work of adhesion": {"bar": "missed, with an error in a change of 1.21 J/m² where at most 0.45 was allowed, and 55% of signs right where 80% were needed", "least_change_taken_as_resolved": "1.3 J/m²"}}}, "known_limit": "The work to part is the strained film's, while the metal's surface energy is the unstrained one. The contact angle, the cap on the work of adhesion and any interface energy therefore mix the two, and may be biased where the strain changes the film's area by over 5%, as it does in this cell. The size of that bias wasn't calculated.", "caution": "Some of these results are doubtful; see the notes after them.", "work_of_adhesion_J_per_m2": 0.26, "work_to_part_J_per_m2": 0.82, "work_to_part_before_sides_relax_J_per_m2": 0.93, "work_to_part_by_PET_MAD_J_per_m2": 0.57, "given_back_as_sides_relax_J_per_m2": {"film": 0.09, "ceramic": 0.02}, "contact_angle_degrees": 0, "metal_surface_energy_J_per_m2": 0.13, "ceramic_surface_energy_mean_of_both_faces_J_per_m2": 1.6, "first_layer_above_highest_ceramic_atom_angstrom": 2.53, "first_layer_to_nearest_ceramic_atom": {"K–B": {"least_angstrom": 2.89, "mean_angstrom": 3.0, "film_atoms": 8, "film_atoms_near_the_least": 8, "near_means_within_angstrom": 0.35}, "K–Y": {"least_angstrom": 3.89, "mean_angstrom": 4.37, "film_atoms": 8, "film_atoms_near_the_least": 4, "near_means_within_angstrom": 0.35}}, "in_the_top_angstrom_of_a_cell_of_the_bare_face": "6 B and 1 Y", "area_angstrom2": 144.5, "film_principal_strains": [-0.037, -0.0565], "angle_as_laid_between_film_shortest_in_plane_bond_and_face_shortest_repeat_degrees": 25.3, "k_mesh": [3, 2, 1], "crystals": ["YB₆ is indexed in Pm-3m, with a = 4.084 Å, as DFT relaxed it. It started from the Materials Project's entry mp-2203, which PET-MAD relaxed first."], "structure_relaxed_by_PET_MAD": {"cell_angstrom": [[8.664, 5.002, 0.0], [-2.888, 15.007, 0.0], [0.0, 0.0, 32.907]], "elements": ["B", "B", "B", "B", "B", "B", "B", "B", "B", "B", "B", "B", "B", "B", "B", "Y", "Y", "Y", "Y", "Y", "B", "B", "B", "B", "B", "B", "B", "B", "B", "B", "B", "B", "B", "B", "B", "B", "B", "B", "B", "B", "B", "B", "B", "B", "B", "B", "B", "B", "B", "B", "Y", "Y", "Y", "Y", "Y", "B", "B", "B", "B", "B", "B", "B", "B", "B", "B", "B", "B", "B", "B", "B", "B", "B", "B", "B", "B", "B", "B", "B", "B", "B", "B", "B", "B", "B", "B", "Y", "Y", "Y", "Y", "Y", "B", "B", "B", "B", "B", "B", "B", "B", "B", "B", "B", "B", "B", "B", "B", "B", "B", "B", "B", "B", "B", "B", "B", "B", "B", "B", "B", "B", "B", "B", "Y", "Y", "Y", "Y", "Y", "B", "B", "B", "B", "B", "B", "B", "B", "B", "B", "B", "B", "B", "B", "B", "K", "K", "K", "K", "K", "K", "K", "K", "K", "K", "K", "K", "K", "K", "K", "K", "K", "K", "K", "K", "K", "K", "K", "K", "K", "K", "K", "K", "K", "K", "K", "K"], "positions_angstrom": [[3.692, 14.544, 5.501], [-2.084, 14.544, 5.501], [3.692, 4.54, 5.501], [6.58, 9.542, 5.501], [0.804, 9.542, 5.501], [-0.802, 9.541, 5.502], [2.086, 14.543, 5.502], [4.974, 19.545, 5.502], [2.086, 4.538, 5.502], [4.974, 9.541, 5.502], [5.777, 10.932, 5.5], [0.0, 10.932, 5.5], [2.888, 15.934, 5.5], [0.0, 0.928, 5.5], [2.888, 5.93, 5.5], [2.886, 11.676, 6.113], [5.774, 16.678, 6.113], [2.886, 1.671, 6.113], [5.774, 6.673, 6.113], [-0.002, 6.673, 6.113], [4.915, 13.837, 6.274], [-0.861, 13.837, 6.274], [4.915, 3.833, 6.274], [7.803, 8.835, 6.274], [2.027, 8.835, 6.274], [6.638, 13.837, 6.275], [0.862, 13.837, 6.275], [6.638, 3.832, 6.275], [0.862, 3.832, 6.275], [3.75, 8.835, 6.275], [5.776, 12.345, 6.273], [0.0, 12.345, 6.273], [2.888, 17.347, 6.273], [0.0, 2.34, 6.273], [2.888, 7.342, 6.273], [6.645, 12.837, 7.724], [0.869, 12.837, 7.724], [3.757, 17.839, 7.724], [0.869, 2.832, 7.724], [3.757, 7.835, 7.724], [4.907, 12.837, 7.724], [-0.87, 12.837, 7.724], [4.907, 2.833, 7.724], [7.795, 7.835, 7.724], [2.018, 7.835, 7.724], [5.776, 14.343, 7.724], [0.0, 14.343, 7.724], [5.776, 4.338, 7.724], [0.0, 4.338, 7.724], [2.888, 9.341, 7.724], [0.0, 10.012, 8.303], [2.888, 15.014, 8.303], [0.0, 0.007, 8.303], [2.888, 5.01, 8.303], [5.776, 10.012, 8.303], [2.018, 12.174, 8.683], [4.906, 17.176, 8.683], [2.018, 2.17, 8.683], [4.906, 7.172, 8.683], [-0.87, 7.172, 8.683], [3.758, 12.174, 8.683], [-2.018, 12.174, 8.683], [3.758, 2.17, 8.683], [6.646, 7.172, 8.683], [0.87, 7.172, 8.683], [2.888, 10.667, 8.683], [5.776, 15.67, 8.683], [0.0, 15.67, 8.683], [5.776, 5.665, 8.683], [0.0, 5.665, 8.683], [3.756, 11.165, 10.096], [-2.007, 11.165, 10.098], [0.892, 16.17, 10.091], [6.668, 6.164, 10.088], [0.879, 6.164, 10.093], [2.0, 11.158, 10.086], [4.904, 16.164, 10.1], [2.023, 1.166, 10.109], [4.906, 6.165, 10.1], [-0.888, 6.162, 10.093], [2.879, 12.685, 10.093], [5.782, 17.689, 10.102], [2.898, 2.692, 10.09], [5.781, 7.692, 10.095], [-0.006, 7.685, 10.088], [5.736, 13.329, 10.676], [-0.048, 13.434, 10.646], [2.876, 18.284, 10.655], [0.116, 3.323, 10.608], [2.935, 8.304, 10.651], [4.891, 10.513, 11.058], [-0.868, 10.496, 11.05], [2.034, 15.505, 11.04], [7.82, 5.5, 11.036], [2.027, 5.512, 11.048], [0.856, 10.49, 11.038], [3.762, 15.494, 11.052], [0.884, 0.505, 11.064], [3.757, 5.513, 11.056], [6.619, 10.52, 11.051], [2.888, 14.002, 11.051], [5.791, 19.014, 11.056], [2.894, 4.014, 11.039], [5.762, 9.017, 11.051], [-0.009, 9.001, 11.043], [3.743, 14.498, 12.52], [-2.022, 14.523, 12.53], [3.751, 4.51, 12.504], [6.615, 9.532, 12.498], [0.854, 9.495, 12.504], [-0.862, 9.502, 12.509], [2.024, 14.508, 12.501], [4.925, 19.519, 12.51], [2.024, 4.504, 12.499], [4.896, 9.512, 12.511], [5.748, 11.011, 12.519], [0.002, 10.982, 12.499], [2.897, 15.996, 12.503], [0.004, 1.0, 12.502], [2.889, 5.993, 12.516], [2.796, 11.66, 12.584], [5.769, 16.671, 12.665], [0.159, 16.762, 12.619], [5.865, 6.659, 12.598], [-0.01, 6.693, 12.573], [4.959, 13.816, 13.318], [-0.823, 13.78, 13.3], [4.967, 3.801, 13.284], [7.836, 8.826, 13.262], [2.064, 8.785, 13.274], [6.586, 13.807, 13.286], [0.816, 13.787, 13.285], [3.7, 18.814, 13.264], [0.796, 3.806, 13.274], [3.686, 8.804, 13.301], [5.775, 12.407, 13.316], [0.013, 12.395, 13.251], [2.905, 17.402, 13.285], [-0.057, 2.425, 13.238], [2.876, 7.39, 13.313], [5.844, 9.688, 15.422], [6.194, 13.53, 16.292], [8.021, 17.183, 16.105], [6.634, 21.023, 15.576], [11.489, 9.833, 15.396], [10.676, 13.79, 16.33], [2.561, 15.121, 15.442], [3.66, 18.68, 16.25], [4.499, 6.749, 19.439], [4.678, 11.124, 19.794], [4.948, 15.804, 19.752], [5.649, 20.074, 19.971], [8.654, 9.562, 19.109], [8.904, 13.82, 20.115], [9.671, 18.135, 19.829], [9.49, 22.387, 19.402], [6.556, 8.112, 23.658], [6.917, 12.489, 23.658], [7.278, 16.866, 23.658], [7.639, 21.243, 23.658], [10.888, 10.613, 23.658], [11.249, 14.99, 23.658], [2.946, 14.365, 23.658], [3.307, 18.742, 23.658], [4.39, 6.861, 27.407], [4.751, 11.238, 27.407], [5.112, 15.615, 27.407], [5.473, 19.992, 27.407], [8.722, 9.362, 27.407], [9.083, 13.739, 27.407], [9.444, 18.116, 27.407], [9.805, 22.493, 27.407]]}, "structure_relaxed_by_DFT": {"cell_angstrom": [[8.664, 5.002, 0.0], [-2.888, 15.007, 0.0], [0.0, 0.0, 32.907]], "elements": ["B", "B", "B", "B", "B", "B", "B", "B", "B", "B", "B", "B", "B", "B", "B", "Y", "Y", "Y", "Y", "Y", "B", "B", "B", "B", "B", "B", "B", "B", "B", "B", "B", "B", "B", "B", "B", "B", "B", "B", "B", "B", "B", "B", "B", "B", "B", "B", "B", "B", "B", "B", "Y", "Y", "Y", "Y", "Y", "B", "B", "B", "B", "B", "B", "B", "B", "B", "B", "B", "B", "B", "B", "B", "B", "B", "B", "B", "B", "B", "B", "B", "B", "B", "B", "B", "B", "B", "B", "Y", "Y", "Y", "Y", "Y", "B", "B", "B", "B", "B", "B", "B", "B", "B", "B", "B", "B", "B", "B", "B", "B", "B", "B", "B", "B", "B", "B", "B", "B", "B", "B", "B", "B", "B", "B", "Y", "Y", "Y", "Y", "Y", "B", "B", "B", "B", "B", "B", "B", "B", "B", "B", "B", "B", "B", "B", "B", "K", "K", "K", "K", "K", "K", "K", "K", "K", "K", "K", "K", "K", "K", "K", "K", "K", "K", "K", "K", "K", "K", "K", "K", "K", "K", "K", "K", "K", "K", "K", "K"], "positions_angstrom": [[3.692, 14.544, 5.501], [-2.084, 14.544, 5.501], [3.692, 4.54, 5.501], [6.58, 9.542, 5.501], [0.804, 9.542, 5.501], [-0.802, 9.541, 5.502], [2.086, 14.543, 5.502], [4.974, 19.545, 5.502], [2.086, 4.538, 5.502], [4.974, 9.541, 5.502], [5.777, 10.932, 5.5], [0.0, 10.932, 5.5], [2.888, 15.934, 5.5], [0.0, 0.928, 5.5], [2.888, 5.93, 5.5], [2.886, 11.676, 6.113], [5.774, 16.678, 6.113], [2.886, 1.671, 6.113], [5.774, 6.673, 6.113], [-0.002, 6.673, 6.113], [4.915, 13.837, 6.274], [-0.861, 13.837, 6.274], [4.915, 3.833, 6.274], [7.803, 8.835, 6.274], [2.027, 8.835, 6.274], [6.638, 13.837, 6.275], [0.862, 13.837, 6.275], [6.638, 3.832, 6.275], [0.862, 3.832, 6.275], [3.75, 8.835, 6.275], [5.776, 12.345, 6.273], [0.0, 12.345, 6.273], [2.888, 17.347, 6.273], [0.0, 2.34, 6.273], [2.888, 7.342, 6.273], [6.645, 12.837, 7.724], [0.869, 12.837, 7.724], [3.757, 17.839, 7.724], [0.869, 2.832, 7.724], [3.757, 7.835, 7.724], [4.907, 12.837, 7.724], [-0.87, 12.837, 7.724], [4.907, 2.833, 7.724], [7.795, 7.835, 7.724], [2.018, 7.835, 7.724], [5.776, 14.343, 7.724], [0.0, 14.343, 7.724], [5.776, 4.338, 7.724], [0.0, 4.338, 7.724], [2.888, 9.341, 7.724], [0.0, 10.012, 8.303], [2.888, 15.014, 8.303], [0.0, 0.007, 8.303], [2.888, 5.01, 8.303], [5.776, 10.012, 8.303], [2.018, 12.174, 8.683], [4.906, 17.176, 8.683], [2.018, 2.17, 8.683], [4.906, 7.172, 8.683], [-0.87, 7.172, 8.683], [3.758, 12.174, 8.683], [-2.018, 12.174, 8.683], [3.758, 2.17, 8.683], [6.646, 7.172, 8.683], [0.87, 7.172, 8.683], [2.888, 10.667, 8.683], [5.776, 15.67, 8.683], [0.0, 15.67, 8.683], [5.776, 5.665, 8.683], [0.0, 5.665, 8.683], [3.764, 11.163, 10.104], [-2.01, 11.165, 10.106], [0.881, 16.169, 10.098], [6.655, 6.159, 10.101], [0.876, 6.166, 10.103], [2.01, 11.163, 10.104], [4.902, 16.167, 10.105], [2.011, 1.16, 10.104], [4.901, 6.163, 10.102], [-0.878, 6.167, 10.101], [2.887, 12.682, 10.104], [5.778, 17.684, 10.109], [2.888, 2.681, 10.099], [5.78, 7.681, 10.104], [-0.001, 7.686, 10.102], [5.768, 13.354, 10.486], [-0.0, 13.346, 10.476], [2.891, 18.323, 10.482], [-0.006, 3.346, 10.467], [2.906, 8.35, 10.472], [4.904, 10.504, 11.068], [-0.873, 10.508, 11.075], [2.022, 15.511, 11.057], [7.795, 5.499, 11.066], [2.018, 5.51, 11.066], [0.87, 10.505, 11.069], [3.763, 15.505, 11.066], [0.874, 0.499, 11.071], [3.76, 5.504, 11.063], [6.644, 10.514, 11.063], [2.889, 13.999, 11.064], [5.783, 18.999, 11.079], [2.89, 4.0, 11.057], [5.783, 8.999, 11.064], [-0.003, 9.001, 11.07], [3.748, 14.503, 12.512], [-2.029, 14.518, 12.531], [3.753, 4.497, 12.505], [6.652, 9.515, 12.498], [0.868, 9.507, 12.517], [-0.864, 9.508, 12.523], [2.018, 14.512, 12.498], [4.905, 19.512, 12.516], [2.025, 4.5, 12.498], [4.923, 9.497, 12.51], [5.776, 11.004, 12.513], [0.004, 11.004, 12.517], [2.889, 16.008, 12.506], [-0.008, 1.003, 12.503], [2.888, 5.996, 12.511], [2.902, 11.664, 12.621], [5.756, 16.668, 12.641], [0.054, 16.698, 12.59], [5.766, 6.624, 12.611], [-0.009, 6.704, 12.608], [4.956, 13.802, 13.331], [-0.816, 13.817, 13.34], [4.956, 3.796, 13.328], [7.876, 8.83, 13.294], [2.098, 8.799, 13.28], [6.576, 13.809, 13.312], [0.798, 13.828, 13.309], [3.687, 18.813, 13.314], [0.82, 3.788, 13.305], [3.715, 8.79, 13.322], [5.773, 12.401, 13.327], [0.008, 12.423, 13.28], [2.886, 17.403, 13.324], [-0.022, 2.415, 13.278], [2.901, 7.393, 13.326], [5.958, 9.576, 15.426], [6.268, 13.353, 16.359], [8.087, 17.079, 16.159], [6.368, 20.72, 15.535], [11.313, 9.925, 15.415], [10.735, 13.906, 16.257], [2.698, 14.842, 15.407], [3.314, 18.541, 16.372], [4.454, 6.81, 19.647], [4.604, 11.209, 19.889], [5.024, 15.792, 19.858], [5.534, 20.078, 20.007], [8.632, 9.528, 19.338], [8.965, 13.776, 20.135], [9.547, 18.181, 19.911], [9.538, 22.452, 19.797], [6.544, 8.111, 23.72], [6.905, 12.488, 23.72], [7.266, 16.865, 23.72], [7.627, 21.242, 23.72], [10.876, 10.612, 23.72], [11.237, 14.989, 23.72], [2.934, 14.364, 23.72], [3.295, 18.741, 23.72], [4.378, 6.861, 27.468], [4.739, 11.238, 27.468], [5.1, 15.615, 27.468], [5.461, 19.992, 27.468], [8.71, 9.362, 27.468], [9.071, 13.739, 27.468], [9.432, 18.116, 27.468], [9.793, 22.493, 27.468]]}, "work_of_adhesion_is_capped": "The calculated work to part is larger than the metal's own work of cohesion, so the work of adhesion is the latter. The work to part is the interface's, and a margin of under about 0.1 J/m² doesn't settle which would break first.", "notes_on_the_results": {"warnings": ["The first layer's atoms have moved sideways against one another by 1.0 Å in rms, so that layer has turned or rearranged under the rest of the film, and the results are for that structure. In PET-MAD this placing takes 0.57 J/m² to part, against a median of 0.56 for all 16."]}, "run_times": ["search of a film's placings with PET-MAD (172 atoms): 161 s on 16 vCPUs (AMD EPYC).", "r²SCAN+rVV10 relaxation of a slab, 5 runs (32 to 172 atoms): 18 to 1,151 s each on 16 vCPUs (AMD EPYC, Intel Xeon)."]}